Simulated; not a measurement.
{"formula": "Mo3Si", "space_group": "Pm-3n", "property": "relaxed structure and ground state", "method": {"name": "BLYP", "program": "dft", "in_general": "The crystal is relaxed with density functional theory in a plane-wave PAW code, using BLYP, a GGA functional, with spin. DFT starts from a learned potential's guess (PET-MAD or PET-OMat) where that lies near the starting structure, and from the starting structure too where the guess goes far. A few collinear magnetic orders are tried wherever a moment survives, and the relaxation keeps the starting symmetry unless such an order lowers it. All this is at 0 K, for perfectly ordered crystals, without zero-point energy, spin–orbit coupling, a Hubbard U or long-range dispersion forces."}, "values": {"volume_Å3_per_atom": 15.37, "density_g_per_cm3": 8.53, "formation_energy_eV_per_atom": -0.155, "band_gap_eV": 0.0, "magnetic_order": "none"}, "structure": {"cell": {"a": 4.973}, "sites": [["Mo", "6c", 0.25, 0, 0.5], ["Si", "2a", 0, 0, 0]], "relaxed_in": "BLYP", "starting_structure": "a measured one from the Crystallography Open Database", "before_relaxation": {"space_group": "Pm-3n", "cell": {"a": 4.889}, "sites": [["Mo", "6c", 0.25, 0, 0.5], ["Si", "2a", 0, 0, 0]]}}, "measured": ["Measured at an unlisted temperature: a = 4.889 Å (Dopovidi Akademii Nauk Ukrains'koi RSR, Seriya A: Fiziko-Tekhnichni ta Matematichni Nauki, page 553, 1970; COD 1539541). The relaxed volume is 5.2% larger."], "notes_on_the_results": {"notes": ["Relaxed Mo₃Si: space group Pm-3n, 8 atoms in the primitive cell, 15.37 Å³ per atom, 8.53 g/cm³", "Neighbours: Mo has 10 Mo (2 at 2.49 and 8 at 3.05 Å) and 4 Si at 2.78 Å. Si has 12 Mo at 2.78 Å [icosahedron].", "Formation energy: −0.155 eV per atom, from bcc Mo (space group Im-3m) and Si (space group Fd-3m).", "Magnetism: no moments. No lower state came from starting with parallel spins.", "Band gap (BLYP): none, so it is a metal. The density of states at the Fermi level, averaged over about 0.1 eV, is 0.48 per eV per atom."]}, "run_times": {"this_calculation": ["BLYP single point, 5 runs (8 atoms): from 4 s (5×5×5 k-mesh, spin-polarised) to 12 s (256 k-points, spin-polarised, light settings) on 4 vCPUs (Intel Xeon), summing to 30 s.", "BLYP relaxation (8 atoms, 500 k-points, 5 steps): 7 s on 4 vCPUs (Intel Xeon).", "BLYP single point with band energies (8 atoms, 500 k-points, bands at 100 k-points): 7 s on 4 vCPUs (Intel Xeon).", "Together these used 2.9 vCPU-minutes."]}}